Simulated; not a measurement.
{"material": "amorphous H₃₈C₃₁Si₃₁ at 1.929 g/cm³", "nominal_atomic_percent": {"C": 31.0, "H": 38.0, "Si": 31.0}, "how_its_cells_were_made": "Learned potentials (NEPs) cooled 6 melts of about 137 atoms (starting temperature 3500 to 3700 K) at 7.7 to 8.2 K/ps, at the stated density. Of several coolings of each, the amorphous one of lowest energy was annealed by the learned potential PET-MAD. The amorphous ones were 2 from the NEP fitted to PBEsol. VASP, in r²SCAN+rVV10 without spin, then relaxed each glass's atoms at 0 K. Springs hindered gas molecules from forming while it was hot. The density is an input. So fast a quench leaves far more dangling bonds than a real film has, and the composition may really crystallise or unmix.", "caution": "Some of these results are doubtful; see the notes after them.", "remarks": ["Some of these results are doubtful; see the notes after them."], "cell": "Number 1 of 2. One cell's values scatter about the glass's.", "atoms_in_the_cell": {"C": 42, "H": 52, "Si": 42}, "structure": {"method": "A learned potential's quench, last relaxed in r²SCAN+rVV10 by our DFT code.", "cubic_cell_side_angstrom": 11.434, "positions_angstrom": {"C": [[10.42, 10.46, 3.38], [6.48, 8.43, 0.41], [10.87, 7.54, 2.97], [10.07, 2.15, 3.36], [11.37, 5.82, 6.61], [0.05, 4.61, 10.32], [0.7, 1.6, 6.27], [2.09, 9.39, 3.32], [0.49, 9.12, 0.72], [7.6, 3.4, 2.16], [7.1, 6.02, 1.72], [8.97, 10.77, 6.42], [3.25, 0.09, 5.16], [0.31, 4.77, 4.13], [9.93, 4.77, 1.84], [1.06, 6.26, 1.32], [3.66, 8.68, 6.02], [4.97, 8.21, 9.02], [4.3, 10.82, 2.26], [9.13, 10.07, 0.61], [7.39, 0.2, 2.26], [2.99, 4.58, 10.9], [5.49, 10.99, 7.4], [1.16, 3.42, 1.59], [2.7, 0.45, 8.08], [6.76, 0.14, 0.77], [7.38, 10.11, 9.54], [8.8, 5.9, 4.45], [3.49, 8.01, 0.76], [1.51, 0.96, 2.92], [9.57, 7.07, 0.02], [2.09, 6.89, 4.61], [10.0, 2.01, 0.29], [2.12, 9.03, 8.7], [6.9, 7.77, 5.96], [4.43, 10.44, 10.45], [6.09, 10.53, 4.83], [0.72, 9.9, 6.03], [8.8, 4.13, 10.47], [5.07, 8.01, 3.41], [11.07, 1.05, 0.94], [7.92, 8.61, 3.18]], "H": [[7.12, 0.97, 0.15], [7.98, 3.28, 7.99], [1.73, 1.82, 3.56], [4.59, 6.05, 5.42], [7.67, 1.82, 4.39], [6.09, 7.8, 6.68], [7.15, 1.33, 6.2], [1.84, 8.32, 9.54], [7.0, 2.19, 9.86], [4.42, 1.5, 0.39], [3.07, 6.64, 7.74], [10.19, 11.42, 9.89], [11.27, 5.32, 7.57], [1.69, 11.07, 10.45], [11.28, 6.89, 6.78], [2.04, 3.64, 2.22], [3.8, 6.99, 1.05], [3.1, 5.31, 10.09], [9.05, 10.04, 7.23], [6.26, 4.4, 9.23], [7.83, 11.05, 9.21], [2.36, 1.33, 0.15], [4.94, 4.37, 2.45], [4.89, 1.68, 9.16], [7.97, 9.28, 9.11], [9.69, 6.2, 8.83], [5.71, 7.43, 8.81], [9.39, 0.25, 6.86], [0.66, 4.75, 9.42], [5.73, 4.05, 0.19], [10.52, 2.34, 8.91], [11.35, 10.63, 8.46], [8.11, 5.61, 7.07], [11.4, 1.57, 7.08], [2.46, 4.49, 6.14], [0.17, 1.7, 5.33], [10.95, 8.33, 7.96], [4.6, 2.15, 6.85], [10.42, 9.13, 9.87], [5.39, 1.45, 3.62], [3.79, 4.75, 0.18], [3.13, 3.58, 10.49], [6.4, 5.01, 5.49], [1.3, 2.5, 6.41], [0.87, 10.05, 0.28], [9.76, 3.76, 5.82], [7.75, 8.27, 6.45], [9.82, 8.57, 5.19], [7.21, 6.27, 10.29], [2.13, 1.29, 8.5], [10.02, 2.23, 4.45], [3.66, 1.1, 5.16]], "Si": [[2.74, 10.61, 9.51], [9.3, 7.6, 3.86], [8.97, 3.51, 0.82], [1.97, 8.75, 5.08], [1.82, 0.12, 6.38], [6.5, 8.8, 4.44], [9.91, 0.17, 11.32], [1.42, 5.38, 5.54], [7.45, 3.52, 9.36], [7.4, 10.0, 11.39], [3.76, 8.99, 2.37], [11.06, 0.7, 2.81], [0.31, 9.18, 2.56], [5.62, 10.01, 8.98], [10.3, 5.04, 5.27], [8.71, 10.2, 2.44], [10.39, 10.13, 5.23], [8.37, 5.07, 2.76], [4.74, 8.59, 10.92], [4.85, 0.09, 0.56], [10.29, 8.8, 11.3], [6.48, 7.7, 2.18], [5.79, 0.05, 3.27], [11.13, 3.69, 2.76], [4.53, 10.35, 5.88], [1.65, 7.67, 0.2], [6.15, 4.39, 1.58], [2.75, 11.14, 3.37], [3.99, 7.23, 4.78], [7.04, 11.29, 6.24], [10.37, 3.08, 10.2], [9.9, 5.66, 10.19], [0.52, 9.42, 7.84], [4.47, 1.07, 7.87], [3.46, 8.08, 7.84], [7.48, 5.99, 5.77], [0.9, 6.36, 3.23], [1.35, 1.65, 1.18], [7.65, 6.9, 0.12], [1.32, 4.74, 0.29], [8.15, 1.86, 2.99], [10.63, 6.42, 1.42]]}}, "density": {"method": "It's an input.", "g_per_cm3": 1.93}, "pressure": {"method": "The static pressure at that density, in r²SCAN+rVV10 by our DFT code.", "known_error": "It was within 1.5 GPa of VASP's in 19 films. It depends on the quench, and isn't a prediction of a deposited film's stress.", "gpa": -1.5}, "thermal_conductivity": {"method": "Calculated by the harmonic theory of Allen and Feldman, in r²SCAN+rVV10 without spin, by our plane-wave PAW DFT code. That relaxed the cell's atoms again at its volume, to 0.003 eV/Å, and found its force constants by perturbation theory, at 500 eV and the k-point (¼, ¼, ¼). They were interpolated to 4×4×4 wavevectors, with the long-ranged forces of the Born charges. A mode's diffusivity sums its couplings to the others by the heat flux, and we gave that sum's delta function a Gaussian's standard deviation of 1.7 meV, which is four spacings of the lower half of the modes. The modes have Bose–Einstein statistics, and the structure is frozen at every temperature. Anharmonicity, the long free paths of sound waves, any electrons' heat and a film's interfaces are left out.", "known_error": "It failed its check, and can read far too low. For 17 films of silicon nitride, silicon and carbon at room temperature, it gave a median 0.7 of the measured value, and 0.4 to 1.0 for eight in ten. It told them apart no better than one constant does. Hydrogenated silicon came out at a third of the measured value, and a bulk diamond-like carbon at under a tenth. Three carbon films read 0.8 to 1.5 at room temperature, and 0.4 to 0.9 at 100 K.", "at_300_k_w_per_m_k": 0.605, "along_x_y_and_z_at_300_k_w_per_m_k": [0.741, 0.553, 0.522], "by_temperature_w_per_m_k": {"100 K": 0.254, "150 K": 0.378, "200 K": 0.474, "250 K": 0.548, "300 K": 0.605, "400 K": 0.684, "500 K": 0.732, "600 K": 0.763}}, "dielectric_response": {"method": "Perturbation theory in r²SCAN+rVV10 by our DFT code, on a shifted 2×2×2 mesh, with the ions' part from the harmonic modes at Γ. One soft mode can dominate that part in a cell.", "known_error": "These weren't checked against measurements, and defect levels in a quenched cell's gap can inflate them. In 16 cells the electronic constant was a median 7% above that of a method in VASP, and the static one 11%.", "electronic_dielectric_constant": 4.56, "static_dielectric_constant": 6.3, "mean_born_charges_e": {"C": -1.9, "H": -0.23, "Si": 2.19}}, "notes_on_the_results": {"caution": ["Some or all of this glass's cells have partly unmixed, into domains about as wide as a cell. So the values can depend on the cell's size, and needn't be a uniform glass's."], "remarks": ["4 of the 6 melts ended with crystallites or stacked layers, and are left out.", "The cells together hold free molecules, which a real film might lose: 1 H4Si."]}, "run_times": ["r²SCAN+rVV10 relaxation, perturbation theory with a field and Allen–Feldman sums in our DFT code (136 atoms): 1,581 s on 16 vCPUs (AMD EPYC)."]}